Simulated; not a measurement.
{"formula": "Ba3Fe2InO9", "space_group": "P-3m1", "property": "orbital make-up of the electronic states", "method": {"name": "r²SCAN+U (U = 2.5 eV on Fe), with Löwdin's projections of the states", "program": "our DFT code", "known_error": "In our tests on eleven compounds of Cr to Ni, VASP's U, which acts on other orbitals than our DFT code's, gave the d states 1 to 9 points more of the valence edge, in one made the lowest empty state another band's, and moved the d states' centre up by up to 0.4 eV and the anion's p down by up to 0.6 in the five where those were compared, while another choice of orbitals often changes a share by 10 to 60% of itself."}, "notes": ["Our DFT code projects the states on free atoms' orbitals, made orthogonal by Löwdin's method, and our own script averages over energy, so counts and shares are approximate.", "A shell's centre is the mean energy of the middle 80% of its filled states, over all its element's atoms, and its marks are the means around their 10% and 90% points. Its count includes its share of the bonds, so a formally empty shell has one too.", "What a shell has below the lowest energy that is counted, as in the 2s bands of N, O and F, is left out, so its count can be short.", "Energies are from the Fermi level, and states are counted down to −12 eV, or −17 for Ba 5p and In 5s. A shell may have gaps between its marks, so its centre is a mean and needn't be a level. Weight in a distant band can pull a mark far out, and the centre too.", "The U lowers the filled states of the shell that it acts on and raises the empty ones, so these figures depend on its size.", "Densities of states are of both spins, and are converged to about 5%, except beside narrow peaks and in dips. Those at the Fermi level are averaged over about 0.1 eV, so beside a steep edge they take in its tail.", "The rest of the states lies in shells that aren't named, such as most elements' outer s, or in no orbital, as between the atoms. Most metals' empty p shells aren't projected on, so their neighbours' counts and shares take in part of that weight.", "The empty d shell of Ba is projected on for the shares, and not for the counts.", "The d shell of Ba is wide enough to take in part of the neighbours' states, so its weight at the Fermi level can be too high.", "These states are calculated without spin–orbit coupling, which would split Ba 5p and In 5p.", "The remaining notes are on the crystal's structure and ground state.", "r²SCAN+U can choose the wrong magnetic order, or give one to a crystal that really has none."], "caution": "The crystal's structure or ground state is in some doubt; see the notes after the results.", "structure": {"cell": {"a": 5.694, "c": 6.992}, "sites": [["Ba", "1a", 0, 0, 0], ["Ba", "2d", "1/3", "2/3", 0.3273], ["Fe", "2d", "1/3", "2/3", 0.8352], ["In", "1b", 0, 0, 0.5], ["O", "3e", 0.5, 0, 0], ["O", "6i", 0.1753, 0.8247, 0.6803]], "relaxed_in": "r²SCAN+U (U = 2.5 eV on Fe)", "starting_structure": "a calculated one from the Alexandria database"}, "values": {"filled_shells": {"Ba 5p": {"electrons_per_atom": 5.9, "centre_eV": -10.08, "lower_mark_eV": -10.4, "upper_mark_eV": -8.4}, "Fe 3d": {"electrons_per_atom": 5.6, "centre_eV": -5.66, "lower_mark_eV": -6.7, "upper_mark_eV": -2.1}, "In 5s": {"electrons_per_atom": 0.5, "centre_eV": -5.76, "lower_mark_eV": -7.0, "upper_mark_eV": -2.4}, "In 5p": {"electrons_per_atom": 0.7, "centre_eV": -3.94, "lower_mark_eV": -8.6, "upper_mark_eV": -1.0}, "O 2p": {"electrons_per_atom": 5.1, "centre_eV": -1.96, "lower_mark_eV": -5.0, "upper_mark_eV": -0.5}}, "states_at_the_fermi_level_per_eV_per_atom": 0.18, "mean_states_per_eV_per_atom_in_ranges_from_the_fermi_level": {"−1.5 to 0 eV": 1.07, "−0.3 to 0 eV": 0.42, "0 to 0.3 eV": 0.17, "0 to 1.5 eV": 0.11}, "shares_at_the_fermi_level_percent": {"O 2p": 84, "Fe 3d": 10, "In 5p": 1, "Ba 5d": 1, "the rest": 4}, "states_at_the_fermi_level_per_eV_per_atom_of_its_element": {"Ba 5d": 0.005, "Fe 3d": 0.14, "In 5s": 0.011, "In 5p": 0.021, "O 2p": 0.26}}, "ground_state": {"method": "r²SCAN+U", "program": "our DFT code", "energy_above_hull_meV_per_atom": 49, "magnetic_order": "ferromagnetic"}, "notes_on_the_results": {"notes": ["Within 1.5 eV of the Fermi level the density of states, per eV and atom and averaged over about 0.1 eV, is highest (1.58) at −1.35 eV. It stays above half of that from −1.68 to −0.33 eV, which reaches beyond those 1.5 eV. Within 1.5 eV of the Fermi level it is lowest (0.075) at +1.10 eV.", "The remaining notes are on the crystal's structure and ground state.", "The Fe ions lie on a symmetry axis and, by a rough count from the net moment, may have their d level partly filled, and no run started from a Jahn–Teller distortion that alternates from ion to ion. So r²SCAN+U could have missed a gap that needs such a distortion, or an order of the orbitals or charges.", "The electrons with a U may settle in several states, and this is the lowest that a search found in this cell.", "The crystal comes out as a metal with its U, which suits insulators: a U favours moments, and an order of charges or orbitals that would open a gap can be missed."]}, "run_times": {"this_property": ["Our DFT code, r²SCAN+U single point with density of states, 2 runs (15 atoms, 245 k-points, 1,690-point k-mesh for the density of states, spin-polarised): 46 to 54 s each on 16 vCPUs (AMD EPYC).", "Of these, the runs added for the analysis of the shells (methods run: r²SCAN+U) used 14 vCPU-minutes.", "Of these, the runs added for the analysis of the Fermi level (methods run: r²SCAN+U) used 12 vCPU-minutes.", "A calculation may also rest on runs that weren't added for it."]}}